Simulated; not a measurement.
{"formula": "WMoBe4", "space_group": "P-3m1", "property": "optical response and colour of a metal", "method": {"name": "r²SCAN", "program": "dft", "known_error": "In our tests on 21 metals, its reflectance near 633 nm missed the measured one by 4 percentage points in the median, but by 19 to 28 in copper, TiN and AuAl₂, and in an earlier test by 38 in VN."}, "notes": ["The spectrum is that of independent particles, without local fields or spin–orbit coupling. The free electrons' damping isn't calculated, but taken as 0.1 eV. The transitions between bands are smeared by 0.1 eV, and their lifetimes, which would smooth peaks and dips, are left out.", "A reflectance is a flat surface's at normal incidence, and the colour is that of its mirror reflection in daylight. They and ε are means over polarisations. The film is free-standing and has that mean ε, and the sunlight is AM1.5G. The sphere is far smaller than the wavelength, and a value for a range is a mean over photon energy.", "The lowest plasmon is taken as the first energy at which ε₁ rises through zero with an ε₂ under 2, or under 5 if that zero is sharp. The strongest peak of energy loss can lie far higher. Over 8 eV ε₁ often grazes zero, so the plasmon can be many eV wide, and another zero could have counted. Its energy hasn't been tested against measurement."], "values": {"unscreened_plasma_energy_of_free_electrons_eV": 3.6, "least_unscreened_plasma_energy_over_polarisations_eV": 3.18, "polarisation_of_plasmon_and_onset": "along c", "lowest_plasmon_eV": 8.16, "interband_onset_eV": null, "reflectance_percent": {"450 nm": 55, "550 nm": 57, "633 nm": 60, "650 nm": 60}, "permittivity_at_633_nm": {"ε1": 0.67, "ε2": 30}, "interband_ε2": {"0.5 eV": 51, "0.75 eV": 38, "1 eV": 31, "1.25 eV": 37, "1.5 eV": 35, "2 eV": 29, "3 eV": 22, "5 eV": 10}, "colour_CIELAB": {"L*": 80, "a*": 1, "b*": 3, "C*": 3}, "sunlight_absorbed_by_an_opaque_piece_percent": 41, "daylight_through_a_10_nm_film_percent": 17, "width_of_hyperbolic_range_eV": 0.0, "absorption_of_a_small_sphere_in_water_um2_per_um3": {"400 to 700 nm": 11, "700 to 1350 nm": 3.6}, "mean_interband_ε2_from_800_to_2500_nm": 37}, "structure": {"cell": {"a": 4.439, "c": 7.298}, "sites": [["W", "2d", "1/3", "2/3", 0.0634], ["Mo", "2d", "1/3", "2/3", 0.4374], ["Be", "1a", 0, 0, 0], ["Be", "1b", 0, 0, 0.5], ["Be", "6i", 0.17, 0.83, 0.7512]], "relaxed_in": "r²SCAN", "starting_structure": "a guess, made by putting other elements into another crystal's structure, and relaxing or resizing it with learned potentials"}, "ground_state": {"method": "r²SCAN", "program": "dft", "energy_above_hull_meV_per_atom": 0, "magnetic_order": "none"}, "notes_on_the_results": {"notes": ["The free electrons' plasma energy is 3.60 eV (3.2 across c and 4.3 along c). The plasmon is given for light polarised along c, where the crystal conducts best. That polarisation's ε₁ first rises through zero at 0.99 eV, but with an ε₂ of 27 that is too damped to count as a plasmon. The lowest zero that is sharp, or has little loss, is the plasmon at 8.16 eV.", "For light polarised along c, the ε₂ of the transitions between bands is already over 1 at 0.3 eV, the lowest energy that is looked at, so no onset is given. A clear window, in which it stays under 1 just above the plasmon, is looked for only where the plasmon lies under 5 eV.", "At 633 nm, by axis, ε is 2.8 + 31i across c and −3.7 + 28i along c. Depending on the polarisation, it reflects 59% across c and 61% along c, a contrast of 2 points.", "The absorption of a small sphere of it in water has no strong, clear peak between 0.5 and 5 eV, but rises to 52 μm² per μm³ by 5 eV. The sphere's plasmon needs ε₁ near −3.5 and a small ε₂.", "From 1.82 eV to 2.70 eV, ε₁ is negative for one polarisation and positive for another, and that is the widest of several such stretches. But to count as hyperbolic it has to be larger in size than ε₂ in both, and no such range is 0.05 eV wide. Within that stretch it comes nearest at 1.92 eV, where ε is 3.3 + 32i across c and −3.4 + 30i along c."]}, "run_times": {"this_property": ["r²SCAN single point with independent-particle optics (12 atoms, 576 k-points, 100 bands, k·p interpolation between the k-points): 43 s on 4 vCPUs (Intel Xeon)."]}}